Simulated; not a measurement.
{"formula": "ZnCoCm2O6", "space_group": "R-3", "property": "electric field gradients and quadrupole couplings", "method": {"name": "r²SCAN+U (U = 2.3 eV on Co)", "program": "dft", "known_error": "In our tests on 74 crystals, none a known magnet or with a U, 83 quadrupole couplings lay typically 10% from the measured ones, but small ones can be far off, and in four salts with nearly degenerate d orbitals Fe's Mössbauer splittings were mostly 1.6 to 3 times too large."}, "notes": ["The gradients are for atoms at rest. Vzz is the tensor's principal value of largest size. A coupling is the size of eQVzz/h, for the isotope's tabulated quadrupole moment Q (Stone, IAEA, INDC(NDS)-0833, 2021).", "Spin–orbit coupling is left out, which can move the gradients at and beside Cm. In our tests it moved some heavy elements' by next to nothing, and Bi's in Bi₂Se₃ by over half.", "The gradients are those of the magnetic state, whose order, uneven filling of the orbitals or slight distortion can give a site a gradient or an asymmetry that the structure's symmetry forbids. Where it makes a site's atoms differ, the largest is given. An NQR line leaves out the hyperfine field of that order, which would split it.", "The remaining notes are on the crystal's structure and ground state.", "Nearly all the compounds of Cm from which the hull is built are copies of like elements' compounds, so a missing competing phase is likelier than usual.", "In our tests on oxides, the gap in r²SCAN with a U missed measured ones by 0.5 eV on average, and was about as often too wide as too narrow.", "With spin–orbit coupling a gap in r²SCAN+U is usually too narrow, so it needn't be nearer the real one than the gap without.", "r²SCAN+U can choose the wrong magnetic order, or give one to a crystal that really has none."], "caution": "The crystal's structure or ground state is in some doubt; see the notes after the results.", "structure": {"cell": {"a": 5.507, "c": 12.837}, "sites": [["Zn", "3a", 0, 0, 0], ["Co", "3b", 0, 0, 0.5], ["Cm", "6c", 0, 0, 0.2536], ["O", "18f", 0.0193, 0.4315, 0.2491]], "relaxed_in": "r²SCAN+U (U = 2.3 eV on Co)", "starting_structure": "a guess, made by putting other elements into another crystal's structure, with its cell estimated from like compounds, by learned potentials and a fit to DFT's volumes"}, "values": {"sites": {"Zn": {"Vzz_1e21_V_per_m2": 1.47, "asymmetry": 0.0, "isotope": "67Zn", "quadrupole_coupling_size_MHz": 4.34, "highest_NQR_line_MHz": 1.3}, "Co": {"Vzz_1e21_V_per_m2": 13.9, "asymmetry": 0.0, "Vzz_axis": "along c", "isotope": "59Co", "quadrupole_coupling_size_MHz": 142, "highest_NQR_line_MHz": 30.3}, "Cm": {"Vzz_1e21_V_per_m2": null}, "O": {"Vzz_1e21_V_per_m2": 8.87, "asymmetry": 0.28, "isotope": "17O", "quadrupole_coupling_size_MHz": 5.49, "highest_NQR_line_MHz": 1.62}}}, "ground_state": {"method": "r²SCAN+U", "program": "dft", "energy_above_hull_meV_per_atom": 78, "magnetic_order": "antiferromagnetic"}, "notes_on_the_results": {"notes": ["In 10²¹ V/m², Vzz comes out as +34.2 (asymmetry 0.00) at Cm. That isn't given as a value, since the f shell may be partly filled, and this calculation can't be relied on for which of its orbitals are filled.", "By Löwdin's projections, Co's d orbitals hold 7.08 electrons, and dxy + dx²−y² − (dxz + dyz)/2 − dz² is +0.44, with z along the axis of Vzz. These counts move charge from anions to cations, so they compare only between sites with like neighbours, and to about 0.03 electron. A positive imbalance makes Vzz more positive, but uneven p orbitals, which aren't counted, often outweigh it.", "The remaining notes are on the crystal's structure and ground state.", "The electrons with a U may settle in several states, and this is the lowest that a search found in this cell."]}, "run_times": {"this_property": ["r²SCAN+U single point with electric field gradients (20 atoms, 200 k-points, spin-polarised): 49 s on 16 vCPUs (Intel Xeon).", "r²SCAN+U single point (20 atoms, 200 k-points, spin-polarised): 67 s on 16 vCPUs (AMD EPYC).", "Together these used 31 vCPU-minutes."]}}